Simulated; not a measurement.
{"subject": "Diffusion of O as an interstitial along the coincidence interface of B20 CoSi(001) with two sheets of graphene", "series": ["Interstitials diffusing along the coincidence interface of B20 CoSi(001) with two sheets of graphene, in which the moving element changes", "Diffusion of O as an interstitial along interfaces of CoSi (B20), in which the liner or cap changes"], "method": "Plane-wave PAW r²SCAN+rVV10, at a cutoff of 540 eV, with no spin–orbit coupling, zero-point energy, tunnelling or entropy. The periodic cell has 156 sites and one defect, 8.7 Å from its images. Its size is fixed, as are the atoms at its second interface, 14.8 Å away through the CoSi and 6.5 Å on the other side. The sheets were kept from sliding as a whole. The perfect crystal's cell has 128 sites, and meshes that are about as dense. A learned potential proposed the defect's forms and the hops between them, some of several atoms at once, from 4.5 Å into the CoSi, where heights are negative, to 1.0 Å beyond the interface. The guest wasn't tried on the sites of the C or inside that, where it may lie lower. An optimiser of ours then relaxed on r²SCAN+rVV10's forces the forms that might be lowest, and the forms and saddles of the lowest routes, aiming at 0.03 eV/Å, on 5 k-points and with a Gaussian smearing of 0.25 eV. Those runs had no spin. Hops in which atoms pass from site to site in a ring round the cell, or that take an antisite about half its width from the rest of the defect, were left out. Each relaxed hop was traced from end to end, in steps that move no atom by more than about 1 Å, so a short one may have no points but its ends and its top. No frequencies were calculated. Each energy is a single point on 34 k-points, with a search for lower electronic states, extrapolated from a smearing of 0.15 eV. There the program solves a few k-points and interpolates to the rest, and the search's trials take a coarser mesh. The other methods are such single points on r²SCAN+rVV10's deciding structures, on 34 k-points, scaled to their own volume of CoSi: rev-vdW-DF2 (510 eV, lengths × 1.0103) and RPBE+D4 (510 eV, lengths × 0.9977). Lengths, charges and moments are r²SCAN+rVV10's. A route is a chain of hops that carries O on without end, at least partly along the named direction, and its migration barrier is its highest point over that defect's lowest form. Each migration barrier counts from the lowest state in its own cell, so where the interface binds the mover it can have a higher one than the crystal and still carry more.", "known_errors": "In random cases without a gap, a second search, twice as hard and on another potential, changed the easiest direction's value by 0.03 eV on average (2% of the mean value), and by over 0.1 eV in 4 of 32, and the other direction's by 0.02 eV on average (1% of the mean value), and by over 0.1 eV in 3 of 32. In tests, mostly of metals' grain boundaries, a new search in a cell of about twice the area changed the easiest direction's value by 0.15 eV on average (8% of the mean value), and by over 0.1 eV in 7 of 12, and the other direction's by 0.13 eV on average (6% of the mean value), and by over 0.1 eV in 3 of 11. One ordered boundary or interface at 0 K isn't a real one, which is more disordered and has many routes.", "lab_check": "This sort missed its lab check, of activation energies along wires' interfaces. Differences between liners or caps were off by 0.39 eV, or 128% of their measured size. Real liners and caps are often amorphous, and ours are crystals.", "clean_interface": {"method": "r²SCAN+rVV10", "surface_cells_of_wire_and_partner": [4, 15], "angle_between_their_shortest_lattice_vectors_deg": 15.0, "wire_strain_percent": 0, "partner_principal_strains_percent": [0.8, -3.0], "wire_thickness_A": 14.8, "partner_thickness_A": 6.5, "wire_atoms_in_a_full_layer": 16, "wire_atoms_added_at_the_interface": 0, "wires_outer_layers": [{"atoms": 16, "spacing_from_the_partners_first_layer_A": 3.54}], "pairs_across_the_interface": {"Co-C": {"shortest_A": 3.15}, "Si-C": {"shortest_A": 3.19}}, "work_of_separation_J_m2": 0.43, "work_of_parting_one_layer_within_the_wire_J_m2": 3.85, "doubts": ["Some of these results are doubtful; see the notes after them."], "found_by": "learned potentials' searches over translations and the number of the wire's formula units, with the lowest forms relaxed in r²SCAN+rVV10. The orientation and termination were chosen, and the interface was kept sharp.", "notes_on_the_results": {"doubts": ["It has an electronic state 0.74 eV a cell below the one in which it was relaxed."]}}, "doubts": ["Some of these results are doubtful; see the notes after them."], "in_the_perfect_crystal": [{"defect": "O as an interstitial", "searched": {"PET-MAD": {"starts": 31, "forms": 3, "paths": 51}, "r²SCAN+rVV10": {"forms": 2, "paths": 8, "further_tops_looked_at": 8}}, "forms": [{"form": "A", "O": {"neighbours_A": {"Si": [1.7, 1.72], "Co": [1.83, 1.86]}, "next_atom_beyond_those_A": 2.59, "Voronoi_volume_A3": 7.9, "Bader_charge_e": -1.62, "moment_muB": 0.04}, "over_the_lowest_form_eV": {"r²SCAN+rVV10": 0.0}}, {"form": "B", "O": {"neighbours_A": {"Si": [1.66, 1.89], "Co": [1.82, 1.93]}, "next_atom_beyond_those_A": 2.37, "Voronoi_volume_A3": 7.7, "Bader_charge_e": -1.56, "moment_muB": 0.04}, "over_the_lowest_form_eV": {"r²SCAN+rVV10": 1.08}}], "main_hops": [{"hop": 1, "between_forms": ["A", "B"], "atoms_that_move_A": [["O", 1.12]], "O_at_the_top": {"neighbours_A": {"Si": [1.63], "Co": [1.8, 1.85]}, "next_atom_beyond_those_A": 2.13, "Voronoi_volume_A3": 7.9, "Bader_charge_e": -1.47, "moment_muB": 0.02}, "top_over_its_two_ends_eV": {"r²SCAN+rVV10": [1.1, 0.02]}, "top_over_the_lowest_form_eV": {"r²SCAN+rVV10": 1.1}}, {"hop": 2, "between_forms": ["A", "B"], "atoms_that_move_A": [["O", 1.42]], "O_at_the_top": {"neighbours_A": {"Si": [1.65, 1.77], "Co": [1.81]}, "next_atom_beyond_those_A": 2.18, "Voronoi_volume_A3": 7.8, "Bader_charge_e": -1.61, "moment_muB": 0.04}, "top_over_its_two_ends_eV": {"r²SCAN+rVV10": [1.1, 0.02]}, "top_over_the_lowest_form_eV": {"r²SCAN+rVV10": 1.1}}, {"hop": 3, "between_forms": ["A", "A"], "atoms_that_move_A": [["O", 1.87]], "O_at_the_top": {"neighbours_A": {"Si": [1.65, 1.96, 2.21], "Co": [1.78, 1.88]}, "next_atom_beyond_those_A": 2.78, "Voronoi_volume_A3": 8.0, "Bader_charge_e": -1.6, "moment_muB": 0.04}, "top_over_its_two_ends_eV": {"r²SCAN+rVV10": [1.12, 1.12]}, "top_over_the_lowest_form_eV": {"r²SCAN+rVV10": 1.12}}], "lowest_route_in_any_direction": {"hops_in_a_repeat": 12, "repeat_A": 4.37, "highest_hop": 3, "migration_barrier_eV": {"r²SCAN+rVV10": 1.12, "rev-vdW-DF2": 0.95, "RPBE+D4": 1.01}}}], "at_the_interface": [{"defect": "O as an interstitial", "searched": {"PET-MAD": {"starts": 224, "forms": 72, "paths": 359}, "r²SCAN+rVV10": {"forms": 23, "paths": 32, "further_tops_looked_at": 28}}, "forms": [{"form": "A", "O": {"height_A": -0.71, "neighbours_A": {"Si": [1.73, 1.81], "Co": [1.93]}, "next_atom_beyond_those_A": 2.57, "Voronoi_volume_A3": 12.5, "Bader_charge_e": -1.58, "moment_muB": 0.01}, "over_the_lowest_form_eV": {"r²SCAN+rVV10": 0.0}}, {"form": "B", "O": {"height_A": -0.7, "neighbours_A": {"Si": [1.73, 1.81], "Co": [1.93]}, "next_atom_beyond_those_A": 2.62, "Voronoi_volume_A3": 12.6, "Bader_charge_e": -1.58, "moment_muB": 0.01}, "over_the_lowest_form_eV": {"r²SCAN+rVV10": 0.01}}, {"form": "C", "O": {"height_A": -0.71, "neighbours_A": {"Si": [1.73, 1.81], "Co": [1.92]}, "next_atom_beyond_those_A": 2.56, "Voronoi_volume_A3": 12.5, "Bader_charge_e": -1.58, "moment_muB": 0.01}, "over_the_lowest_form_eV": {"r²SCAN+rVV10": 0.01}}, {"form": "D", "O": {"height_A": -0.87, "neighbours_A": {"Si": [1.72, 1.79], "Co": [1.92]}, "next_atom_beyond_those_A": 2.64, "Voronoi_volume_A3": 12.5, "Bader_charge_e": -1.6, "moment_muB": 0.03}, "over_the_lowest_form_eV": {"r²SCAN+rVV10": 0.15}}, {"form": "E", "O": {"height_A": -0.88, "neighbours_A": {"Si": [1.72, 1.78], "Co": [1.93]}, "next_atom_beyond_those_A": 2.77, "Voronoi_volume_A3": 12.2, "Bader_charge_e": -1.61, "moment_muB": 0.02}, "over_the_lowest_form_eV": {"r²SCAN+rVV10": 0.15}}, {"form": "F", "O": {"height_A": -0.88, "neighbours_A": {"Si": [1.72, 1.78], "Co": [1.92]}, "next_atom_beyond_those_A": 2.71, "Voronoi_volume_A3": 12.4, "Bader_charge_e": -1.61, "moment_muB": 0.03}, "over_the_lowest_form_eV": {"r²SCAN+rVV10": 0.16}}, {"form": "G", "O": {"height_A": -0.77, "neighbours_A": {"Si": [1.65], "Co": [1.85, 2.06]}, "next_atom_beyond_those_A": 2.62, "Voronoi_volume_A3": 12.8, "Bader_charge_e": -1.38, "moment_muB": 0.03}, "over_the_lowest_form_eV": {"r²SCAN+rVV10": 0.31}}, {"form": "H", "O": {"height_A": -0.77, "neighbours_A": {"Si": [1.65], "Co": [1.84, 2.07]}, "next_atom_beyond_those_A": 2.61, "Voronoi_volume_A3": 12.9, "Bader_charge_e": -1.39, "moment_muB": -0.03}, "over_the_lowest_form_eV": {"r²SCAN+rVV10": 0.34}}, {"form": "I", "O": {"height_A": -1.03, "neighbours_A": {"Si": [1.67], "Co": [1.88, 2.0]}, "next_atom_beyond_those_A": 2.65, "Voronoi_volume_A3": 12.8, "Bader_charge_e": -1.4, "moment_muB": 0.02}, "over_the_lowest_form_eV": {"r²SCAN+rVV10": 0.58}}, {"form": "J", "O": {"height_A": -1.04, "neighbours_A": {"Si": [1.68], "Co": [1.88, 2.0]}, "next_atom_beyond_those_A": 2.64, "Voronoi_volume_A3": 12.8, "Bader_charge_e": -1.4, "moment_muB": 0.02}, "over_the_lowest_form_eV": {"r²SCAN+rVV10": 0.62}}], "main_hops": [{"hop": 1, "between_forms": ["C", "D"], "atoms_that_move_A": [["O", 2.72]], "O_at_the_top": {"height_A": -0.76, "neighbours_A": {"Si": [1.64]}, "next_atom_beyond_those_A": 2.01, "Voronoi_volume_A3": 13.7, "Bader_charge_e": -1.42, "moment_muB": -0.02}, "top_over_its_two_ends_eV": {"r²SCAN+rVV10": [0.85, 0.72]}, "top_over_the_lowest_form_eV": {"r²SCAN+rVV10": 0.86}}, {"hop": 2, "between_forms": ["B", "F"], "atoms_that_move_A": [["O", 2.74]], "O_at_the_top": {"height_A": -0.81, "neighbours_A": {"Si": [1.63], "Co": [1.96]}, "next_atom_beyond_those_A": 2.31, "Voronoi_volume_A3": 13.5, "Bader_charge_e": -1.42, "moment_muB": -0.02}, "top_over_its_two_ends_eV": {"r²SCAN+rVV10": [0.89, 0.74]}, "top_over_the_lowest_form_eV": {"r²SCAN+rVV10": 0.9}}, {"hop": 3, "between_forms": ["F", "C"], "atoms_that_move_A": [["O", 1.65]], "O_at_the_top": {"height_A": -0.68, "neighbours_A": {"Si": [1.64], "Co": [1.91]}, "next_atom_beyond_those_A": 2.5, "Voronoi_volume_A3": 13.4, "Bader_charge_e": -1.41, "moment_muB": 0.02}, "top_over_its_two_ends_eV": {"r²SCAN+rVV10": [0.98, 1.13]}, "top_over_the_lowest_form_eV": {"r²SCAN+rVV10": 1.14}}, {"hop": 4, "between_forms": ["D", "B"], "atoms_that_move_A": [["O", 1.66]], "O_at_the_top": {"height_A": -0.67, "neighbours_A": {"Si": [1.64], "Co": [1.91]}, "next_atom_beyond_those_A": 2.51, "Voronoi_volume_A3": 13.3, "Bader_charge_e": -1.41, "moment_muB": -0.03}, "top_over_its_two_ends_eV": {"r²SCAN+rVV10": [1.0, 1.13]}, "top_over_the_lowest_form_eV": {"r²SCAN+rVV10": 1.15}}, {"hop": 5, "between_forms": ["A", "E"], "atoms_that_move_A": [["O", 1.7]], "O_at_the_top": {"height_A": -0.68, "neighbours_A": {"Si": [1.65], "Co": [1.91]}, "next_atom_beyond_those_A": 2.5, "Voronoi_volume_A3": 13.5, "Bader_charge_e": -1.4, "moment_muB": 0.02}, "top_over_its_two_ends_eV": {"r²SCAN+rVV10": [1.15, 1.0]}, "top_over_the_lowest_form_eV": {"r²SCAN+rVV10": 1.15}}, {"hop": 6, "between_forms": ["I", "H"], "atoms_that_move_A": [["O", 1.61]], "O_at_the_top": {"height_A": -0.91, "neighbours_A": {"Co": [1.86, 1.92], "Si": [2.04, 2.19]}, "next_atom_beyond_those_A": 2.67, "Voronoi_volume_A3": 12.7, "Bader_charge_e": -1.22, "moment_muB": -0.04}, "top_over_its_two_ends_eV": {"r²SCAN+rVV10": [1.11, 1.35]}, "top_over_the_lowest_form_eV": {"r²SCAN+rVV10": 1.69}}, {"hop": 7, "between_forms": ["J", "G"], "atoms_that_move_A": [["O", 1.6]], "O_at_the_top": {"height_A": -0.9, "neighbours_A": {"Co": [1.86, 1.92], "Si": [2.06, 2.19]}, "next_atom_beyond_those_A": 2.83, "Voronoi_volume_A3": 12.6, "Bader_charge_e": -1.22, "moment_muB": 0.04}, "top_over_its_two_ends_eV": {"r²SCAN+rVV10": [1.08, 1.39]}, "top_over_the_lowest_form_eV": {"r²SCAN+rVV10": 1.7}}], "lowest_route_along_[100]": {"hops_in_a_repeat": 12, "repeat_A": {"[100]": 8.75, "[010]": 8.75}, "highest_hop": 7, "migration_barrier_eV": {"r²SCAN+rVV10": 1.7, "rev-vdW-DF2": 1.43, "RPBE+D4": 1.45}}, "lowest_route_along_[010]": {"hops_in_a_repeat": 4, "repeat_A": {"[100]": 0.0, "[010]": 8.75}, "highest_hop": 4, "migration_barrier_eV": {"r²SCAN+rVV10": 1.15, "rev-vdW-DF2": 0.95, "RPBE+D4": 0.96}}}], "result": {"in the perfect crystal": {"migration_barrier_eV": {"r²SCAN+rVV10": 1.12, "rev-vdW-DF2": 0.95, "RPBE+D4": 1.01}}, "along [100]": {"migration_barrier_eV": {"r²SCAN+rVV10": 1.7, "rev-vdW-DF2": 1.43, "RPBE+D4": 1.45}}, "along [010]": {"migration_barrier_eV": {"r²SCAN+rVV10": 1.15, "rev-vdW-DF2": 0.95, "RPBE+D4": 0.96}}, "segregation_energy_eV_negative_if_bound": {"r²SCAN+rVV10": -3.76, "rev-vdW-DF2": -3.44, "RPBE+D4": -4.01}, "easiest_top_over_the_lowest_state_in_the_perfect_crystal_eV": {"r²SCAN+rVV10": -2.62, "rev-vdW-DF2": -2.49, "RPBE+D4": -3.05}, "easiest_direction_less_the_perfect_crystal_eV": {"r²SCAN+rVV10": 0.02, "rev-vdW-DF2": 0.0, "RPBE+D4": -0.05}, "agreement": "In r²SCAN+rVV10, rev-vdW-DF2 and RPBE+D4 the difference is within 0.05 eV of zero.", "with_the_segregation_energy_counted": {"about": "That difference plus the segregation energy is the change in the activation energy of the flux that this defect carries, while it's dilute and in equilibrium with the perfect crystal. A strongly bound one soon fills its sites, and then gains less. Another defect may carry more.", "easiest_direction_less_the_perfect_crystal_eV": {"r²SCAN+rVV10": -3.74, "rev-vdW-DF2": -3.44, "RPBE+D4": -4.06}, "agreement": "The methods agree on the sign. In r²SCAN+rVV10, rev-vdW-DF2 and RPBE+D4 that flux has a lower activation energy along the interface. They span 0.62 eV, or 15% of the largest."}, "log10_rates": {"about": "The common logarithm of (kT/h) exp(−E/kT), per second, with that migration barrier as E. The prefactor is assumed, and entropies and correlation are left out, so it may be off by a few powers of ten. It's for a defect that is already there.", "at_100_C": {"easiest direction": {"r²SCAN+rVV10": -2.6, "rev-vdW-DF2": 0.1, "RPBE+D4": -0.1, "spread": 2.7}, "perfect crystal": {"r²SCAN+rVV10": -2.2, "rev-vdW-DF2": 0.1, "RPBE+D4": -0.8, "spread": 2.3}}, "at_400_C": {"easiest direction": {"r²SCAN+rVV10": 4.5, "rev-vdW-DF2": 6.0, "RPBE+D4": 6.0, "spread": 1.5}, "perfect crystal": {"r²SCAN+rVV10": 4.8, "rev-vdW-DF2": 6.0, "RPBE+D4": 5.6, "spread": 1.2}}}}, "structures": {"of": "O as an interstitial, at the interface, relaxed in r²SCAN+rVV10", "cell_A": [[8.7486, 0.0, 0.0], [0.0, 8.7486, 0.0], [1.9064, 1.4703, 21.3063]], "interface_at_z_A": 10.65, "symbols": "Co Co Co Co Si Si Si Si Si Si Si Si Co Co Co Co C C C C C C C C C C C C C C C C C C C C C C C C C C C C C C Co Co Co Co Si Si Si Si Si Si Si Si Co Co Co Co Co Co Co Co Si Si Si Si Si Si Si Si Co Co Co Co Co Co Co Co Si Si Si Si Si Si Si Si Co Co Co Co Co Co Co Co Si Si Si Si Si Si Si Si Co Co Co Co Co Co Co Co Si Si Si Si Si Si Si Si Co Co Co Co C C C C C C C C C C C C C C C C C C C C C C C C C C C C C C O", "lowest_form_A": [[3.53, 2.92, 18.77], [3.52, 7.29, 18.76], [7.9, 2.9, 18.75], [7.9, 7.28, 18.75], [2.72, 9.49, 18.76], [2.71, 5.11, 18.76], [7.09, 9.47, 18.76], [7.09, 5.1, 18.76], [5.71, 2.85, 19.35], [5.71, 7.23, 19.33], [10.09, 2.85, 19.35], [10.08, 7.22, 19.34], [4.87, 9.44, 19.57], [4.88, 5.07, 19.57], [9.25, 9.44, 19.57], [9.25, 5.07, 19.57], [1.84, 2.95, 15.55], [2.82, 3.93, 15.56], [2.43, 5.28, 15.56], [3.41, 6.26, 15.57], [3.01, 7.62, 15.57], [3.99, 8.6, 15.55], [3.59, 1.2, 15.54], [4.57, 2.18, 15.56], [4.18, 3.54, 15.57], [5.16, 4.51, 15.56], [4.76, 5.87, 15.55], [5.74, 6.85, 15.56], [5.34, 8.2, 15.56], [6.32, 9.18, 15.57], [5.92, 1.79, 15.56], [6.9, 2.76, 15.58], [6.51, 4.12, 15.56], [7.49, 5.1, 15.55], [7.09, 6.45, 15.57], [8.07, 7.43, 15.6], [7.68, 8.79, 15.59], [8.65, 9.76, 15.58], [8.26, 2.37, 15.58], [9.24, 3.35, 15.56], [8.84, 4.7, 15.56], [9.82, 5.68, 15.57], [9.43, 7.03, 15.6], [1.66, 8.01, 15.58], [10.01, 9.37, 15.57], [2.24, 1.6, 15.54], [2.64, 8.53, 20.85], [2.64, 4.16, 20.85], [7.02, 8.53, 20.85], [7.02, 4.16, 20.85], [3.52, 2.02, 20.86], [3.52, 6.39, 20.86], [7.9, 2.01, 20.86], [7.9, 6.39, 20.85], [2.98, 7.09, 0.36], [2.98, 2.71, 0.36], [7.35, 7.09, 0.36], [7.35, 2.71, 0.36], [3.86, 0.49, 0.41], [3.86, 4.86, 0.41], [8.23, 0.49, 0.41], [8.23, 4.86, 0.41], [1.66, 1.4, 1.7], [1.66, 5.77, 1.7], [6.03, 1.39, 1.7], [6.03, 5.77, 1.7], [0.79, 7.91, 1.74], [0.79, 3.54, 1.74], [5.16, 7.91, 1.74], [5.16, 3.54, 1.74], [3.8, 1.35, 2.55], [3.8, 5.72, 2.55], [8.17, 1.35, 2.55], [8.17, 5.72, 2.55], [2.93, 7.96, 2.6], [2.93, 3.58, 2.6], [7.3, 7.96, 2.6], [7.3, 3.58, 2.6], [0.74, 7.04, 3.88], [0.74, 2.67, 3.87], [5.11, 7.05, 3.88], [5.11, 2.67, 3.87], [1.61, 0.53, 3.92], [1.61, 4.9, 3.92], [5.98, 0.53, 3.92], [5.98, 4.9, 3.92], [2.97, 7.09, 4.74], [2.98, 2.72, 4.73], [7.35, 7.09, 4.73], [7.36, 2.71, 4.73], [3.84, 0.48, 4.8], [3.84, 4.86, 4.78], [8.22, 0.48, 4.77], [8.22, 4.85, 4.78], [1.68, 1.4, 6.05], [1.68, 5.76, 6.06], [6.05, 1.4, 6.05], [6.04, 5.77, 6.05], [0.8, 7.92, 6.11], [0.79, 3.53, 6.14], [5.16, 7.92, 6.12], [5.17, 3.55, 6.1], [3.8, 1.37, 6.94], [3.82, 5.72, 6.92], [8.19, 1.33, 6.92], [8.16, 5.69, 6.91], [2.91, 7.98, 6.97], [2.93, 3.58, 6.94], [7.29, 7.93, 6.92], [7.3, 3.56, 6.93], [0.74, 6.98, 8.16], [0.82, 2.59, 8.26], [5.14, 7.04, 8.22], [5.18, 2.7, 8.2], [1.62, 9.17, 8.61], [1.62, 4.86, 8.48], [6.02, 9.28, 8.38], [6.0, 4.9, 8.44], [2.97, 6.96, 9.04], [3.03, 2.69, 9.06], [7.36, 6.98, 9.02], [7.39, 2.61, 9.03], [3.94, 9.34, 9.07], [3.82, 4.86, 9.05], [8.16, 9.16, 9.0], [8.19, 4.79, 9.02], [1.72, 2.85, 12.33], [3.07, 2.46, 12.34], [2.3, 5.19, 12.3], [3.66, 4.79, 12.28], [2.89, 7.52, 12.44], [4.24, 7.12, 12.36], [3.47, 1.1, 12.39], [4.82, 9.46, 12.32], [4.05, 3.43, 12.29], [5.41, 3.04, 12.28], [4.64, 5.77, 12.3], [5.99, 5.37, 12.27], [5.22, 8.1, 12.32], [6.57, 7.71, 12.28], [5.8, 1.68, 12.28], [7.16, 1.29, 12.29], [6.38, 4.02, 12.26], [7.74, 3.62, 12.27], [6.97, 6.35, 12.28], [8.33, 5.96, 12.27], [7.55, 8.68, 12.29], [8.91, 8.29, 12.34], [8.14, 2.27, 12.31], [9.49, 1.87, 12.36], [8.72, 4.6, 12.26], [1.33, 4.21, 12.28], [9.3, 6.94, 12.33], [1.91, 6.54, 12.37], [1.14, 9.27, 12.41], [2.49, 8.87, 12.47], [2.53, 8.36, 9.95]], "top_of_the_easiest_route_A": [[3.53, 2.92, 18.77], [3.52, 7.29, 18.76], [7.9, 2.9, 18.75], [7.9, 7.28, 18.75], [2.72, 9.49, 18.76], [2.71, 5.11, 18.76], [7.09, 9.47, 18.76], [7.09, 5.1, 18.76], [5.71, 2.85, 19.35], [5.71, 7.23, 19.33], [10.09, 2.85, 19.35], [10.08, 7.22, 19.34], [4.87, 9.44, 19.57], [4.88, 5.07, 19.57], [9.25, 9.44, 19.57], [9.25, 5.07, 19.57], [1.84, 2.95, 15.55], [2.82, 3.93, 15.56], [2.43, 5.28, 15.56], [3.41, 6.26, 15.57], [3.01, 7.62, 15.57], [3.99, 8.6, 15.55], [3.59, 1.2, 15.54], [4.57, 2.18, 15.56], [4.18, 3.54, 15.57], [5.16, 4.51, 15.56], [4.76, 5.87, 15.55], [5.74, 6.85, 15.56], [5.34, 8.2, 15.56], [6.32, 9.18, 15.57], [5.92, 1.79, 15.56], [6.9, 2.76, 15.58], [6.51, 4.12, 15.56], [7.49, 5.1, 15.55], [7.09, 6.45, 15.57], [8.07, 7.43, 15.6], [7.68, 8.79, 15.59], [8.65, 9.76, 15.58], [8.26, 2.37, 15.58], [9.24, 3.35, 15.56], [8.84, 4.7, 15.56], [9.82, 5.68, 15.57], [9.43, 7.03, 15.6], [1.66, 8.01, 15.58], [10.01, 9.37, 15.57], [2.24, 1.6, 15.54], [2.64, 8.54, 20.85], [2.64, 4.16, 20.85], [7.02, 8.53, 20.85], [7.02, 4.16, 20.85], [3.52, 2.02, 20.86], [3.52, 6.4, 20.86], [7.9, 2.02, 20.86], [7.9, 6.39, 20.85], [2.98, 7.09, 0.36], [2.98, 2.72, 0.36], [7.35, 7.09, 0.36], [7.35, 2.72, 0.36], [3.86, 0.49, 0.41], [3.86, 4.86, 0.41], [8.23, 0.49, 0.41], [8.23, 4.86, 0.41], [1.66, 1.4, 1.7], [1.66, 5.77, 1.7], [6.03, 1.4, 1.7], [6.03, 5.77, 1.7], [0.79, 7.92, 1.74], [0.79, 3.54, 1.74], [5.16, 7.92, 1.74], [5.16, 3.54, 1.74], [3.8, 1.35, 2.55], [3.8, 5.73, 2.55], [8.17, 1.35, 2.55], [8.17, 5.73, 2.55], [2.93, 7.96, 2.6], [2.93, 3.59, 2.6], [7.3, 7.96, 2.6], [7.3, 3.59, 2.6], [0.74, 7.05, 3.88], [0.74, 2.68, 3.87], [5.12, 7.05, 3.88], [5.12, 2.68, 3.87], [1.61, 0.53, 3.92], [1.61, 4.91, 3.92], [5.98, 0.54, 3.93], [5.99, 4.91, 3.92], [2.98, 7.1, 4.73], [2.98, 2.72, 4.73], [7.35, 7.1, 4.74], [7.35, 2.72, 4.73], [3.84, 0.49, 4.78], [3.85, 4.86, 4.78], [8.22, 0.49, 4.79], [8.22, 4.87, 4.77], [1.67, 1.41, 6.05], [1.68, 5.77, 6.05], [6.05, 1.4, 6.07], [6.05, 5.77, 6.06], [0.79, 7.92, 6.11], [0.8, 3.55, 6.1], [5.16, 7.92, 6.11], [5.17, 3.54, 6.11], [3.8, 1.34, 6.93], [3.81, 5.71, 6.92], [8.18, 1.34, 6.95], [8.19, 5.72, 6.91], [2.92, 7.94, 6.92], [2.93, 3.58, 6.93], [7.28, 7.97, 6.96], [7.3, 3.59, 6.91], [0.79, 7.02, 8.2], [0.79, 2.7, 8.2], [5.15, 7.03, 8.21], [5.17, 2.66, 8.22], [1.61, 9.28, 8.38], [1.64, 4.89, 8.45], [5.88, 9.22, 8.5], [6.0, 4.88, 8.45], [3.0, 6.99, 9.04], [3.0, 2.64, 9.04], [7.38, 6.95, 9.01], [7.38, 2.69, 9.01], [3.72, 9.2, 9.04], [3.82, 4.82, 9.03], [8.27, 9.2, 9.04], [8.21, 4.83, 9.02], [1.72, 2.83, 12.25], [3.08, 2.44, 12.27], [2.31, 5.17, 12.23], [3.66, 4.77, 12.22], [2.89, 7.5, 12.28], [4.25, 7.1, 12.3], [3.48, 1.08, 12.29], [4.83, 9.44, 12.36], [4.06, 3.42, 12.27], [5.41, 3.02, 12.33], [4.64, 5.75, 12.27], [6.0, 5.36, 12.3], [5.23, 8.08, 12.36], [6.58, 7.69, 12.4], [5.81, 1.67, 12.4], [7.16, 1.27, 12.44], [6.39, 4.0, 12.31], [7.74, 3.6, 12.31], [6.97, 6.34, 12.33], [8.33, 5.94, 12.3], [7.56, 8.67, 12.44], [8.91, 8.27, 12.36], [8.14, 2.25, 12.36], [9.49, 1.85, 12.3], [8.72, 4.58, 12.26], [1.33, 4.19, 12.23], [9.31, 6.92, 12.3], [1.91, 6.52, 12.26], [1.14, 9.25, 12.31], [2.5, 8.85, 12.28], [6.61, 0.51, 9.98]]}, "notes_on_the_results": {"doubts": ["For O as an interstitial, at the interface: in r²SCAN+rVV10, the cell without the defect is magnetic, which may be an artefact.", "For O as an interstitial, at the interface: the final single point at its lowest form is magnetic, which lowers it by 0.88 eV in r²SCAN+rVV10, and it wasn't relaxed in that state.", "For O as an interstitial, at the interface: the final single point at its highest point along [100] is magnetic, which lowers it by 0.75 eV in r²SCAN+rVV10, and it wasn't relaxed in that state.", "For O as an interstitial, at the interface: the final single point at its highest point along [010] is magnetic, which lowers it by 0.82 eV in r²SCAN+rVV10, and it wasn't relaxed in that state.", "For O as an interstitial, in the perfect crystal: the final single point at its lowest form is magnetic, which lowers it by 0.09 eV in r²SCAN+rVV10, and it wasn't relaxed in that state.", "r²SCAN gives CoSi moments here that are probably that functional's error, and which have moved its values at such interfaces by up to about 30%. So the other methods are the better guide."]}, "run_times": ["r²SCAN+rVV10 stresses of the perfect crystal, for its lattice, in the DFT code (8 atoms): 21 s on 16 vCPUs (AMD EPYC).", "search for forms and paths on the learned potential PET-MAD (157 atoms): 3,932 s on 16 vCPUs (Intel Xeon).", "r²SCAN+rVV10 relaxations of forms, paths and saddles in the DFT code, 26 runs (157 atoms): 10 to 296 s each on one H100.", "force constants on the learned potential PET-MAD, from which DFT's optimiser starts, 21 runs (157 atoms): 52 to 325 s each on 8 vCPUs (AMD EPYC, AMD EPYC 9755, Intel Xeon).", "search for forms and paths on the learned potential PET-MAD, 31 runs (129 to 157 atoms): 3 to 2,298 s each on 8 vCPUs (AMD EPYC, AMD EPYC 9755, Intel Xeon).", "r²SCAN+rVV10 single point, with a search for lower electronic states, in the DFT code, 24 runs (128 to 157 atoms): 42 to 214 s each on one H100.", "rev-vdW-DF2 stresses of the perfect crystal, for its lattice, in the DFT code (8 atoms): 12 s on 16 vCPUs (AMD EPYC).", "rev-vdW-DF2 single point, with a search for lower electronic states, in the DFT code, 11 runs (128 to 157 atoms): 23 to 47 s each on one H100.", "RPBE+D4 stresses of the perfect crystal, for its lattice, in the DFT code (8 atoms): 8 s on 16 vCPUs (AMD EPYC).", "RPBE+D4 single point, with a search for lower electronic states, in the DFT code, 11 runs (128 to 157 atoms): 23 to 42 s each on one H100.", "r²SCAN+rVV10 relaxations of forms, paths and saddles in the DFT code, 17 runs (129 atoms): 101 to 1,226 s each on 8 vCPUs (AMD EPYC 9755)."]}